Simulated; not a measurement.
{"formula": "MnInF5", "space_group": "C2/c", "property": "altermagnetism and spin splitting", "method": {"name": "r²SCAN+U (U = 1.7 eV on Mn)", "program": "dft", "known_error": "Its classing of a given order agreed with a second analysis for all 137 antiferromagnets in our tests, so it is as sure as the calculated order and structure."}, "notes": ["These values belong to the calculated collinear order, which may well not be the real one, and another order would have others.", "The remaining notes are on the crystal's structure and ground state.", "In our tests on five chlorides and bromides, the gap in r²SCAN with a U was up to 1.5 eV too narrow. We have tested no fluoride, whose gap may be several eV too narrow.", "r²SCAN+U can choose the wrong magnetic order, or give one to a crystal that really has none."], "structure": {"cell": {"a": 8.978, "b": 6.526, "c": 7.869, "beta": 116.07}, "sites": [["Mn", "4e", 0, 0.472, 0.25], ["In", "4a", 0, 0, 0], ["F", "4e", 0, 0.1211, 0.25], ["F", "8f", 0.0262, 0.3068, 0.9563], ["F", "8f", 0.2498, 0.4532, 0.3602]], "relaxed_in": "r²SCAN+U (U = 1.7 eV on Mn)", "starting_structure": "a calculated one from the Alexandria database"}, "values": {"is_altermagnet": false, "largest_spin_moment_within_a_sphere_μB": 4.17}, "ground_state": {"method": "r²SCAN+U", "program": "dft", "energy_above_hull_meV_per_atom": 39, "magnetic_order": "antiferromagnetic"}, "notes_on_the_results": {"notes": ["In the calculated order, spins are opposed in all of the Mn–Mn pairs at 3.95 Å and in all at 5.34 Å. The real crystal's pattern can be another.", "It isn't an altermagnet, since an inversion takes one spin's atoms to the other's, which makes the two spins' bands the same at every k-point. None of the orders that were searched is one."]}}